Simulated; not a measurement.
{"formula": "CsICl3", "space_group": "I4/mmm", "property": "refractive index and optical absorption", "method": {"name": "r²SCAN with spin–orbit coupling, by independent particles, with the shift that would give HSE06's gap without the coupling, and without excitons, local fields or phonons", "program": "dft", "known_error": "In our tests it missed 15 measured gaps of compounds of Tl, Pb or Bi by 0.4 eV on average, mostly too low, and eight refractive indices were 4% too high."}, "notes": ["Each transition is smeared by 0.1 eV, which limits how well an onset is placed.", "Local fields, which are strong in a molecule or a molecular ion, would lower the index most along its bonds, and can halve the birefringence.", "The onsets share the error of HSE06's gap. In our tests on 150 semiconductors to which it gave 1 to 4 eV, HSE06 missed the measured gap by 0.3 eV on average, and was up to about 1 eV too narrow in ionic ones.", "The remaining notes are on the crystal's structure and ground state.", "The gap of a halide in r²SCAN+rVV10 is typically 25 to 35% too narrow, by our tests.", "With spin–orbit coupling a gap in r²SCAN+rVV10 is usually too narrow, so it needn't be nearer the real one than the gap without."], "structure": {"cell": {"a": 8.156, "c": 11.624}, "sites": [["Cs", "4d", 0, 0.5, 0.25], ["I", "2a", 0, 0, 0], ["I", "2b", 0, 0, 0.5], ["Cl", "4e", 0, 0, 0.2185], ["Cl", "8h", 0.2798, 0.2798, 0]], "relaxed_in": "r²SCAN+rVV10", "starting_structure": "a calculated one from the Alexandria database"}, "values": {"refractive_index_at_long_wavelengths": 2.26, "electronic_permittivity": 5.16, "refractive_index_at_589_nm": 3.21, "refractive_index_at_589_nm_by_polarisation": {"across c": 3.74, "along c": 2.17}, "birefringence_at_long_wavelengths": 0.405, "birefringence_at_589_nm": 1.568, "abbe_number": null, "onset_of_direct_absorption_at_1_per_μm_eV": 2.02, "onset_above_band_gap_eV": 0.0, "onset_of_direct_absorption_at_10_per_μm_eV": 2.14, "direct_absorption_at_589_nm_per_μm": 8.6, "efficiency_of_an_ideal_solar_cell_0.5_μm_thick_by_direct_absorption_percent": 22.3}, "ground_state": {"method": "r²SCAN+rVV10", "program": "dft", "energy_above_hull_meV_per_atom": 94, "magnetic_order": "none"}, "notes_on_the_results": {"notes": ["Every transition is moved up by 0.51 eV, which without the coupling would make the least direct gap 2.37 eV, as in HSE06. The coupling narrows r²SCAN's least direct gap by 0.35 eV, to 1.51 eV, which the shift makes 2.02 eV. The band gap is taken as 2.02 eV too, since the change in r²SCAN's would leave the one in HSE06 at 2.03 eV, above that direct gap.", "The absorption at 589 nm is rough: near that height above the edge, a sum on this k-mesh without the coupling is up to 30% off the converged absorption.", "Some polarisation reaches 1 per μm at 2.02 eV, and at 2.79 eV all of them do, a spread of 0.77 eV. By axis, it is first reached at 2.02 eV across c and 2.79 eV along c.", "Up to 9 eV, the mean ε₂, smoothed by 0.1 eV, has peaks of 9.7 at 2.4 eV, 4.1 at 3.7 eV, 3.5 at 5.3 eV and 2.8 at 8.9 eV.", "Light of 589 nm lies above the direct gap, so the index there is the real part of a complex one, which we haven't tested and which can change fast with the wavelength. The mean index doesn't rise from 656 nm to 486, where it is 2.88 and 2.51, so it has no Abbe number.", "The mean indices, the absorption, its onsets and the efficiency are from n and k averaged over the three principal polarisations, whose permittivities are the eigenvalues of the complex tensor. The electronic permittivity is the mean of those eigenvalues in the static limit, and so needn't be the mean index squared. At 589 nm the three polarisations have indices of 2.17, 3.74 and 3.74, and coefficients 4πk/λ of 0.02, 13 and 13 per μm. Where the polarisations differ much, a real film or powder can be far from their mean, depending on its grains' size and orientation.", "Sunlight (AM1.5G) offers 14.0 mA/cm² above the band gap of 2.02 eV, of which a film 500 nm thick on a mirror, with no reflection at its front, absorbs 14.1. With only the radiative loss of a perfect absorber with that gap, a film's efficiency would be 22.3%.", "Without the coupling, by the same functional and shift, absorption would reach 1 per μm at 2.37 eV, which is at its band gap of 2.37 eV; the spread between polarisations would be 0.74 eV; the index at 589 nm would be 2.98; a film's efficiency would be 15.0%."]}, "run_times": {"this_property": ["r²SCAN single point, 2 runs (10 atoms): 6 s (3×3×3 k-mesh) and 9 s (5×5×5 k-mesh) on 4 vCPUs (Intel Xeon).", "r²SCAN single point with band energies, 3 runs (10 atoms, 3×3×3 k-mesh): from 11 s to 15 s (both of those: bands at 37 k-points) on 4 vCPUs (Intel Xeon), summing to 40 s.", "HSE06 single point with band energies (10 atoms, 3×3×3 k-mesh, bands at 3 k-points): 16 s on 16 vCPUs (Intel Xeon).", "r²SCAN+SOC single point with band energies (10 atoms, 3×3×3 k-mesh, with a search for the band edges over many further k-points): 10 s on 16 vCPUs (Intel Xeon).", "r²SCAN+SOC single point with independent-particle optics (10 atoms, 75 k-points, 4,800-point k-mesh for the optics, 224 bands): 25 min on 16 vCPUs (Intel Xeon).", "r²SCAN single point with independent-particle optics (10 atoms, 75 k-points, 4,800-point k-mesh for the optics, 112 bands): 70 s on 16 vCPUs (Intel Xeon).", "r²SCAN single point with independent-particle optics (10 atoms, 75 k-points, 112 bands, k·p interpolation between the k-points): 40 s on 4 vCPUs (Intel Xeon).", "Together these used 7.2 vCPU-hours."]}}